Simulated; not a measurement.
{"formula": "TlIn2NpBr6", "space_group": "R3", "property": "band gap", "method": {"name": "HSE06, without phonons or spin–orbit coupling", "program": "dft", "known_error": "We have no test on such magnets, and in our tests on four magnetic dioxides of actinides HSE06 missed the measured gap by 0.3 eV on average."}, "notes": ["The least direct gap is taken within one spin.", "Spin–orbit coupling, which is left out, splits a partly filled f shell, and may change this gap markedly.", "Coordinates of k are in the reciprocal axes of the conventional cell.", "The remaining notes are on the crystal's structure and ground state.", "A partly filled 5f shell has several states in r²SCAN, and a calculation can end in one that is up to 0.1 eV per atom above the lowest, with another gap and another ranking of the magnetic orders.", "The ground state's moments on neptunium are the spins alone, without the orbital moments that spin–orbit coupling brings. The real moments on neptunium, and their order, may be quite different, or they may vanish.", "r²SCAN puts the filled 5f levels of neptunium too high and the empty ones too low, so the real gap may be much wider than r²SCAN's, as it was by 1.5 to 2 eV in our tests of three dioxides.", "r²SCAN+rVV10 can choose the wrong magnetic order, or give one to a crystal that really has none."], "caution": "The crystal's structure or ground state is in some doubt; see the notes after the results.", "values": {"band_gap_eV": 3.17, "gap_type": "indirect", "valence_top_at": "zone-boundary point k = (0, 0, 1.5)", "conduction_bottom_at": "zone-boundary point k = (0, 0.5, 1)", "least_direct_gap_eV": 3.3, "least_direct_gap_at": "zone-boundary point k = (0, 0, 1.5)", "band_gap_with_spin_orbit_eV": null}, "structure": {"cell": {"a": 8.341, "c": 17.766}, "sites": [["Tl", "3a", 0, 0, 0], ["In", "3a", 0, 0, 0.2468], ["In", "3a", 0, 0, 0.7715], ["Np", "3a", 0, 0, 0.5341], ["Br", "9b", -0.0076, 0.7373, 0.6439], ["Br", "9b", 0.0686, 0.3302, 0.126]], "relaxed_in": "r²SCAN+rVV10", "starting_structure": "a calculated one from the Alexandria database"}, "ground_state": {"method": "r²SCAN+rVV10", "program": "dft", "energy_above_hull_meV_per_atom": 81, "band_gap_eV": 1.87, "band_gap_with_spin_orbit_eV": 1.7, "magnetic_order": "ferromagnetic", "kind_of_order_is_decided_in_this_method": false}, "notes_on_the_results": {"notes": ["Both edges belong to the majority spin.", "HSE06 with spin–orbit coupling isn't set up here for magnets. The change that the coupling makes in r²SCAN+rVV10 would leave a gap of 3.00 eV, but what it does to this partly filled shell there needn't hold in HSE06.", "The remaining notes are on the crystal's structure and ground state.", "The crystal's relaxation moved far from the starting structure.", "The magnetic order is undecided, since the lowest states are too close to rank with confidence. The spins lie 7.6 Å or more apart and hardly couple, so they would be paramagnetic at all but the lowest temperatures."]}, "run_times": {"this_property": ["HSE06 single point with band energies, 2 runs (10 atoms, 3×3×3 k-mesh, bands at 5 k-points, spin-polarised): 4.0 to 5.3 min each on 16 vCPUs (Intel Xeon).", "PBEsol+U single point, 2 runs (10 atoms, 9 k-points, spin-polarised): 15 s to 4.6 min each on 4 vCPUs (Intel Xeon).", "PBEsol+U search for the lowest filling of the orbitals (10 atoms, 9 k-points, spin-polarised, light settings): 3.5 min on 4 vCPUs (Intel Xeon).", "Together these used 3.0 vCPU-hours."]}}